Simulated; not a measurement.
{"series": "Binding of C₂H₈N₂, to give Pd(II) with n × ethylenediamine, at a net charge of +2", "what_changes": "the number of ligands, n", "about": "These values are gathered from the members' own records, and the series may have further members that aren't given here. A pair of members is compared in the methods that have both. The methods disagree on it if two put it in opposite orders, each by more than any stated margin, and it's otherwise too close to tell if one is within that margin. Signs are counted likewise. A percentage is null where the mean size is within the margin. Agreement between methods doesn't show that they're right.", "quantities": [{"quantity": "log₁₀ K of binding, with 12 outer waters", "methods_and_checks": ["Single points in def2-TZVPD and SMD water, with any CCSD(T) in a local approximation (DLPNO) and near its basis limit, on B3LYP-D4's structures and vibrations of the lowest forms that a learned potential proposed, at 25 °C. Any CCSD(T) has ωB97M-V's outer waters. All methods share their arrangements, which scatter by about 6 kJ/mol a solute, so small differences between members may be chance. Against 553 binding constants that were measured, or follow from measured constants, ωB97M-V's values with 12 outer waters were 2.5 powers of ten off on average (50% of their mean size), with a mean error of +1.8. The other methods' average misses were: PBE0-D3(BJ) 3.3, r²SCAN-D4 2.9, CCSD(T) 2.5 (on 131). Between like-charged cases that differ only in the ion or the ligand, the 2741 changes were off by 67% of their measured mean size, and 92% of the 1754 of a power of ten or more had the right sign. Within one oxidation state, the 2708 changes were off by 67% of their measured mean size, and 92% of the 1736 of a power of ten or more had the right sign. The check of ωB97M-V, whose marks were 2 powers of ten, 50% and 85%, was missed."], "members": [{"member": "n = 1", "note": "[Pd(H₂O)₄]²⁺ + C₂H₈N₂ ⇌ [Pd(C₂H₈N₂)(H₂O)₂]²⁺ + 2 H₂O. Its record lists a doubt.", "ωB97M-V": 24.3, "PBE0-D3(BJ)": 25.4, "r²SCAN-D4": 23.7, "CCSD(T)": 27.2}, {"member": "n = 2", "note": "[Pd(C₂H₈N₂)(H₂O)₂]²⁺ + C₂H₈N₂ ⇌ [Pd(C₂H₈N₂)₂]²⁺ + 2 H₂O. Its record lists a doubt.", "ωB97M-V": 19.1, "PBE0-D3(BJ)": 20.0, "r²SCAN-D4": 17.9, "CCSD(T)": 21.4}], "agreement": {"margin": 0.5, "all methods": {"on_each_member's_sign": {"agree": 2, "disagree": 0}, "on_each_pair's_order": {"agree": 1, "disagree": 0}}, "PBE0-D3(BJ) against ωB97M-V": {"on_each_member's_sign": {"agree": 2, "disagree": 0}, "on_each_pair's_order": {"agree": 1, "disagree": 0}, "mean_difference": 1.0, "mean_absolute_difference_as_percent_of_the_mean_size": 4.6, "mean_absolute_difference_in_changes_between_members_as_percent_of_their_mean_size": 3.8}, "r²SCAN-D4 against ωB97M-V": {"on_each_member's_sign": {"agree": 2, "disagree": 0}, "on_each_pair's_order": {"agree": 1, "disagree": 0}, "mean_difference": -0.9, "mean_absolute_difference_as_percent_of_the_mean_size": 4.1, "mean_absolute_difference_in_changes_between_members_as_percent_of_their_mean_size": 11.5}, "CCSD(T) against ωB97M-V": {"on_each_member's_sign": {"agree": 2, "disagree": 0}, "on_each_pair's_order": {"agree": 1, "disagree": 0}, "mean_difference": 2.6, "mean_absolute_difference_as_percent_of_the_mean_size": 12.0, "mean_absolute_difference_in_changes_between_members_as_percent_of_their_mean_size": 11.5}}}, {"quantity": "log₁₀ K of binding, with no outer waters", "methods_and_checks": ["Single points in def2-TZVPD and SMD water, with any CCSD(T) in a local approximation (DLPNO) and near its basis limit, on B3LYP-D4's structures and vibrations of the lowest forms that a learned potential proposed, at 25 °C. Each species' form was chosen by ωB97M-V, allowing for outer waters, and so needn't be its lowest without them, or in another method. Against 553 binding constants that were measured, or follow from measured constants, ωB97M-V's values with no outer waters were 9.3 powers of ten off on average (185% of their mean size), with a mean error of +9.3. The other methods' average misses were: PBE0-D3(BJ) 10.0, r²SCAN-D4 10.1, LC-ωPBE-D3(BJ) 10.4, CCSD(T) 9.1 (on 188). Between like-charged cases that differ only in the ion or the ligand, the 2741 changes were off by 121% of their measured mean size, and 93% of the 1754 of a power of ten or more had the right sign. Within one oxidation state, the 2708 changes were off by 120% of their measured mean size, and 93% of the 1736 of a power of ten or more had the right sign. The check of ωB97M-V, whose marks were 2 powers of ten, 50% and 85%, was missed."], "members": [{"member": "n = 1", "note": "[Pd(H₂O)₄]²⁺ + C₂H₈N₂ ⇌ [Pd(C₂H₈N₂)(H₂O)₂]²⁺ + 2 H₂O. Its record lists a doubt.", "ωB97M-V": 31.7, "PBE0-D3(BJ)": 34.1, "r²SCAN-D4": 33.4, "LC-ωPBE-D3(BJ)": 34.2, "CCSD(T)": 34.7}, {"member": "n = 2", "note": "[Pd(C₂H₈N₂)(H₂O)₂]²⁺ + C₂H₈N₂ ⇌ [Pd(C₂H₈N₂)₂]²⁺ + 2 H₂O. Its record lists a doubt.", "ωB97M-V": 24.7, "PBE0-D3(BJ)": 26.6, "r²SCAN-D4": 25.7, "LC-ωPBE-D3(BJ)": 27.1, "CCSD(T)": 27.0}], "agreement": {"margin": 0.5, "all methods": {"on_each_member's_sign": {"agree": 2, "disagree": 0}, "on_each_pair's_order": {"agree": 1, "disagree": 0}}, "PBE0-D3(BJ) against ωB97M-V": {"on_each_member's_sign": {"agree": 2, "disagree": 0}, "on_each_pair's_order": {"agree": 1, "disagree": 0}, "mean_difference": 2.15, "mean_absolute_difference_as_percent_of_the_mean_size": 7.6, "mean_absolute_difference_in_changes_between_members_as_percent_of_their_mean_size": 7.1}, "r²SCAN-D4 against ωB97M-V": {"on_each_member's_sign": {"agree": 2, "disagree": 0}, "on_each_pair's_order": {"agree": 1, "disagree": 0}, "mean_difference": 1.35, "mean_absolute_difference_as_percent_of_the_mean_size": 4.8, "mean_absolute_difference_in_changes_between_members_as_percent_of_their_mean_size": 10.0}, "LC-ωPBE-D3(BJ) against ωB97M-V": {"on_each_member's_sign": {"agree": 2, "disagree": 0}, "on_each_pair's_order": {"agree": 1, "disagree": 0}, "mean_difference": 2.45, "mean_absolute_difference_as_percent_of_the_mean_size": 8.7, "mean_absolute_difference_in_changes_between_members_as_percent_of_their_mean_size": 1.4}, "CCSD(T) against ωB97M-V": {"on_each_member's_sign": {"agree": 2, "disagree": 0}, "on_each_pair's_order": {"agree": 1, "disagree": 0}, "mean_difference": 2.65, "mean_absolute_difference_as_percent_of_the_mean_size": 9.4, "mean_absolute_difference_in_changes_between_members_as_percent_of_their_mean_size": 10.0}}}, {"quantity": "the product's shortest bond from the centre to that ligand, in Å", "methods_and_checks": ["B3LYP-D4 in C-PCM water, with no outer waters. Each species' form was chosen by ωB97M-V, allowing for outer waters, and so needn't be its lowest without them, or in another method."], "members": [{"member": "n = 1", "note": "In [Pd(C₂H₈N₂)(H₂O)₂]²⁺.", "B3LYP-D4": 2.024}, {"member": "n = 2", "note": "In [Pd(C₂H₈N₂)₂]²⁺.", "B3LYP-D4": 2.067}]}]}